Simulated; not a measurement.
{"subject": "Segregation of P in place of Ni to the coincidence interface of NiAl(110) with Ru(0001)", "series": ["Guests in place of Ni at the coincidence interface of NiAl(110) with Ru(0001), in which the guest changes", "P in place of Ni at the interfaces of NiAl (CsCl type), in which the other material or the faces that meet changes"], "method": "Plane-wave PAW r²SCAN, at a cutoff of 480 eV, with no spin–orbit coupling, zero-point energy or entropy. The periodic cell has 172 sites and one guest for every 0.93 nm² of the interface, 8.1 Å from its images. Its size is fixed, and its second interface, whose atoms are held, is 14.3 Å away across the NiAl. The learned potential PET-MAD proposed forms at the interface from 72 starts. r²SCAN relaxed 7 of those forms, mostly the likeliest to be lowest. The perfect crystal, in a cell of 128 sites, was searched likewise. Throughout, the perfect crystal included, the guest replaces one Ni atom. It may prefer another sort of site, which isn't compared here. A guest beside a vacancy wasn't tried, and a large one may lie lower there. Nor was it tried on the sites of the Ru or inside that, where it may lie lower. Relaxations ran to 0.015 eV/Å, looser than the program's default, on 4 k-points with a Gaussian smearing of 0.25 eV. Each energy is a single point on 25 k-points, at a smearing of 0.15 eV, with a search for lower electronic states, extrapolated to no smearing. In those the program solves a few k-points and interpolates to the rest, which isn't its default, and the search's trials take a coarser mesh. The other cells' meshes are about as dense. The other methods are such single points on r²SCAN's lowest structures, scaled to their own volume of NiAl: PBEsol (360 eV, lengths × 0.9993) and RPBE (360 eV, lengths × 1.0186). Neighbours are an element's atoms up to 1.25 times as far as its nearest. A segregation energy is a form's energy less that of the guest's lowest form in the perfect crystal, so a negative one means that the interface binds it. Whether the guest would dissolve or precipitate isn't tested.", "known_errors": "In our tests on 6 cases at interfaces, twice the area moved the lowest segregation energy by 0.04 eV on average (8% of the mean size, and at most 0.11 eV), and the change in the work of separation by 0.07 eV on average (8% of the mean size, and at most 0.18 eV). Harder searches on other potentials found a form over 0.05 eV lower, in the bulk or at the interface, in none of 20 random cases, and on the faces in 4 of 20. None of those tests had a compound wire or SiO2. ", "lab_check": "Too few measurements could be compared to pass or fail our segregation energies at interfaces. Against the only one, a loosely measured enthalpy at Al's interface with Al₂O₃, r²SCAN bound the guest too weakly, by 57% of the measured size.", "clean_interface": {"method": "r²SCAN", "surface_cells_of_wire_and_partner": [8, 15], "angle_between_their_shortest_lattice_vectors_deg": 30.0, "wire_strain_percent": 0, "partner_principal_strains_percent": [-0.2, -2.2], "wire_thickness_A": 14.3, "partner_thickness_A": 8.7, "wire_atoms_in_a_full_layer": 16, "wire_atoms_added_at_the_interface": 0, "wires_outer_layers": [{"atoms": 16, "spacing_from_the_partners_first_layer_A": 2.24}], "pairs_across_the_interface": {"Al-Ru": {"shortest_A": 2.43, "within_3.2_A": {"pairs_per_nm2": 25.9, "mean_A": 2.75}}, "Ni-Ru": {"shortest_A": 2.44, "within_3.24_A": {"pairs_per_nm2": 24.8, "mean_A": 2.77}}}, "work_of_separation_J_m2": 3.7, "work_of_parting_one_layer_within_the_wire_J_m2": 3.58, "found_by": "learned potentials' searches over translations and the number of the wire's formula units, with the lowest forms relaxed in r²SCAN. The orientation and termination were chosen, and the interface was kept sharp."}, "in_the_perfect_crystal": [{"form": "in place of Ni", "r²SCAN": {"site_without_the_guest": {"neighbours": "8 Al at a mean 2.48 Å and 6 Ni at a mean 2.86 Å", "Voronoi_volume_A3": 11.7}, "guest_to_neighbours_A": {"Al": [2.55, 2.55, 2.55, 2.55, 2.55, 2.55, 2.56, 2.56], "Ni": [2.88, 2.89, 2.89, 2.9, 2.9, 2.9]}, "guest_Voronoi_volume_A3": 12.6, "largest_move_of_the_host_A": 0.08, "guest_Bader_charge_e": -2.03}}], "at_the_interface": [{"form": "in place of Ni, 1.1 Å from the plane", "such_places_per_nm2": 1.08, "r²SCAN": {"site_without_the_guest": {"neighbours": "6 Al at a mean 2.51 Å, 3 Ni at a mean 2.71 Å and 3 Ru at a mean 2.70 Å", "Voronoi_volume_A3": 12.3}, "guest_off_that_site_A": 0.57, "guest_to_neighbours_A": {"Ni": [2.23], "Ru": [2.25, 2.35, 2.36], "Al": [2.55, 2.56, 2.61, 2.84, 2.85]}, "guest_Voronoi_volume_A3": 12.5, "largest_move_of_the_host_A": 0.2, "guest_Bader_charge_e": -1.0, "segregation_energy_eV": -2.21}}, {"form": "in place of Ni, 0.6 Å from the plane", "such_places_per_nm2": 1.08, "r²SCAN": {"site_without_the_guest": {"neighbours": "6 Al at a mean 2.50 Å, 1 Ru at a mean 2.44 Å and 4 Ni at a mean 2.76 Å", "Voronoi_volume_A3": 12.4}, "guest_off_that_site_A": 0.93, "guest_to_neighbours_A": {"Ni": [2.16], "Ru": [2.2, 2.38, 2.38], "Al": [2.54, 2.54, 2.59, 2.96, 2.97]}, "guest_Voronoi_volume_A3": 12.6, "largest_move_of_the_host_A": 0.29, "guest_Bader_charge_e": -0.97, "segregation_energy_eV": -2.19}}, {"form": "in place of Ni, 0.7 Å from the plane (the roomiest site)", "such_places_per_nm2": 1.08, "r²SCAN": {"site_without_the_guest": {"neighbours": "6 Al at a mean 2.51 Å, 3 Ru at a mean 2.85 Å and 3 Ni at a mean 2.69 Å", "Voronoi_volume_A3": 12.5}, "guest_off_that_site_A": 0.76, "guest_to_neighbours_A": {"Ni": [2.18], "Ru": [2.23, 2.41, 2.41], "Al": [2.54, 2.54, 2.57, 2.95, 2.96]}, "guest_Voronoi_volume_A3": 12.7, "largest_move_of_the_host_A": 0.22, "guest_Bader_charge_e": -1.01, "segregation_energy_eV": -2.12}}, {"form": "in place of Ni, 1.1 Å from the plane", "such_places_per_nm2": 1.08, "r²SCAN": {"site_without_the_guest": {"neighbours": "6 Al at a mean 2.50 Å, 3 Ni at a mean 2.73 Å and 3 Ru at a mean 2.67 Å", "Voronoi_volume_A3": 12.2}, "guest_off_that_site_A": 0.48, "guest_to_neighbours_A": {"Ni": [2.25], "Ru": [2.27, 2.36, 2.36], "Al": [2.55, 2.55, 2.61, 2.81, 2.81, 3.17]}, "guest_Voronoi_volume_A3": 12.5, "largest_move_of_the_host_A": 0.22, "guest_Bader_charge_e": -1.03, "segregation_energy_eV": -2.05}}, {"form": "in place of Ni, 0.6 Å from the plane", "such_places_per_nm2": 1.08, "r²SCAN": {"site_without_the_guest": {"neighbours": "6 Al at a mean 2.48 Å, 1 Ru at a mean 2.45 Å and 4 Ni at a mean 2.71 Å", "Voronoi_volume_A3": 12.2}, "guest_off_that_site_A": 1.31, "guest_to_neighbours_A": {"Ni": [2.13], "Ru": [2.18, 2.44, 2.44], "Al": [2.52, 2.52, 2.55, 3.14, 3.14]}, "guest_Voronoi_volume_A3": 13.1, "largest_move_of_the_host_A": 0.44, "guest_Bader_charge_e": -0.97, "segregation_energy_eV": -1.75}}, {"form": "in place of Ni, 0.5 Å from the plane", "such_places_per_nm2": 1.08, "r²SCAN": {"site_without_the_guest": {"neighbours": "6 Al at a mean 2.45 Å, 3 Ru at a mean 2.71 Å and 4 Ni at a mean 2.91 Å", "Voronoi_volume_A3": 12.1}, "guest_off_that_site_A": 1.13, "guest_to_neighbours_A": {"Ni": [2.14], "Ru": [2.24, 2.24, 2.39], "Al": [2.44, 2.44, 2.62, 3.04, 3.04]}, "guest_Voronoi_volume_A3": 12.3, "largest_move_of_the_host_A": 0.26, "guest_Bader_charge_e": -1.03, "segregation_energy_eV": -1.72}}, {"form": "in place of Ni, 3.1 Å from the plane (the tightest site)", "such_places_per_nm2": 2.16, "r²SCAN": {"site_without_the_guest": {"neighbours": "8 Al at a mean 2.49 Å and 6 Ni at a mean 2.86 Å", "Voronoi_volume_A3": 11.8}, "guest_off_that_site_A": 0.4, "guest_to_neighbours_A": {"Ni": [2.38, 2.56, 2.69], "Al": [2.42, 2.51, 2.52, 2.54, 2.6, 2.66, 2.69, 2.89]}, "guest_Voronoi_volume_A3": 12.5, "largest_move_of_the_host_A": 0.31, "guest_Bader_charge_e": -1.87, "segregation_energy_eV": -0.19}}], "lowest_form": {"segregation_energy_eV": {"r²SCAN": -2.21, "PBEsol": -2.11, "RPBE": -2.03}, "agreement": "The methods agree on the sign. In r²SCAN, PBEsol and RPBE the interface binds the guest. They span 0.18 eV, or 8% of the largest."}, "cohesion": {"method": "The cell is parted between its two materials by 13 Å of vacuum, with a dipole correction, and relaxed. The change in the work of separation is the guest's energy on the faces less that in its lowest form at the interface (Rice and Wang's measure), so a positive one strengthens it and a negative one embrittles it. This is ideal brittle parting, with no plasticity, and it matters only as far as the guest gathers there. r²SCAN relaxed 2 of the potential's forms on the faces. The two materials stay joined at the cell's second interface.", "lab_check": "This sort missed its lab check, of the sign of a guest's effect on adhesion. With the guest in the lowest form that counted on either face, r²SCAN (in some cases r²SCAN+rVV10) had the right sign in 12 of 13 cases where it lowers a measured adhesion, and in 6 of 11 where it raises one (3 of 11 before we found values on oxides' faces unsound, and stopped counting them). With the guest kept on the wire's face those were 9 of 13 and 9 of 11. Most of the measurements are loose, and a bare face can be far more reactive than a real one.", "doubts": ["Some of these results are doubtful; see the notes after them."], "with_the_guest_on_the_face_of_the_wire": {"form": "in place of Ni, 0.9 Å beyond the outermost plane of the face of NiAl", "r²SCAN": {"site_without_the_guest": {"neighbours": "6 Al at a mean 2.46 Å and 4 Ni at a mean 2.83 Å"}, "guest_off_that_site_A": 1.47, "guest_to_neighbours_A": {"Ni": [2.25], "Al": [2.39, 2.39, 2.9]}, "largest_move_of_the_host_A": 0.17, "guest_Bader_charge_e": -1.45, "change_in_work_function_eV": 0.03, "segregation_energy_eV": -2.02}, "change_in_work_of_separation_eV_per_guest": {"r²SCAN": 0.18, "PBEsol": 0.38, "RPBE": 0.3}, "at_this_coverage": {"r²SCAN": {"J_m2": 0.03, "percent_of_the_clean_work": 0.8}}, "agreement": "The methods agree on the sign. In r²SCAN, PBEsol and RPBE it raises the work of this parting, which isn't the easiest. They span 0.20 eV, or 53% of the largest."}, "with_the_guest_on_the_face_of_the_other_material": {"form": "1.6 Å beyond the outermost plane of the face of Ru, with one Ni site left empty on the other face", "r²SCAN": {"site_without_the_guest": {"neighbours": "6 Al at a mean 2.46 Å and 4 Ni at a mean 2.83 Å"}, "guest_to_neighbours_A": {"Ru": [2.29, 2.29, 2.29]}, "largest_move_of_the_host_A": 0.13, "guest_Bader_charge_e": -0.17, "change_in_work_function_eV": 0.09, "segregation_energy_eV": -3.22}, "change_in_work_of_separation_eV_per_guest": {"r²SCAN": -1.02, "PBEsol": -0.78, "RPBE": -0.84}, "at_this_coverage": {"r²SCAN": {"J_m2": -0.18, "percent_of_the_clean_work": -4.8}}, "agreement": "The methods agree on the sign. In r²SCAN, PBEsol and RPBE it lowers the work of separation of the interface. They span 0.24 eV, or 24% of the largest."}, "notes_on_the_results": {"doubts": ["The clean NiAl parts more easily within itself, so this isn't where the joint would break, and its own atoms may also gain by staying on the other face."]}}, "structure": {"about": "The lowest form at the interface, relaxed in r²SCAN, in Å, from the guest outwards. The interface is normal to z.", "cell": [[0.0, 8.099, 0.0], [-11.454, -4.05, 0.0], [-1.27, 0.0, 22.998]], "atoms": "P 0.00 0.00 0.00; Ni -2.16 -0.01 -0.54; Ru 1.70 0.00 1.49; Ru -0.70 -1.34 1.81; Ru -0.70 1.34 1.81; Al -0.89 2.35 -0.44; Al -0.89 -2.36 -0.44; Al -0.78 -0.01 -2.49; Al 2.09 1.87 -0.46; Al 2.09 -1.87 -0.46; Al 2.03 0.00 -2.51; Ni 0.61 2.08 -2.50; Ni 0.61 -2.09 -2.50; Ru -3.05 0.00 1.78; Ni 3.63 0.00 -0.49; Ru 1.58 -2.78 1.78; Ru 1.58 2.78 1.78; Ni -2.25 2.02 -2.46; Ni -2.25 -2.03 -2.45; Ru 0.09 0.00 3.93; Ni 0.87 4.05 -0.48; Al -3.77 1.93 -0.43; Al -3.77 -1.94 -0.43; Ru -2.94 2.72 1.80; Ru -2.95 -2.72 1.81; Ru -0.71 -4.05 1.66; Al -3.69 0.00 -2.48; Ru 3.89 -1.33 1.78; Ru 3.89 1.33 1.78; Ni 0.58 0.00 -4.49; Ru -2.23 -1.34 3.89; Ru -2.23 1.34 3.89; Ni 3.44 2.00 -2.49; Ni 3.44 -2.01 -2.49; Ru 2.34 1.35 3.87; Ru 2.34 -1.35 3.87; Ru 0.07 2.70 3.88; Ru 0.07 -2.70 3.88; Ni -2.58 -4.05 -0.43; Al -0.85 -4.05 -2.51; Al -0.85 2.02 -4.52; Al -0.85 -2.03 -4.52; Ni -2.27 0.00 -4.52; Al 2.04 4.04 -2.58; Ni -5.19 0.00 -0.49; Ni 3.39 4.04 -0.62; Al 4.91 2.07 -0.43; Al 4.90 -2.08 -0.43; Al 2.02 2.02 -4.55; Al 2.02 -2.03 -4.55; Al 4.88 0.00 -2.57; Ru -5.25 -1.35 1.78; Ru -5.25 1.35 1.78; Ni 3.44 0.00 -4.55; Ru 3.96 4.05 1.76; Ru -4.54 0.00 3.91; Ru 4.64 0.00 3.87; Ni -5.14 2.00 -2.50; Ni -5.14 -2.01 -2.50; Al -3.70 -4.06 -2.56; Ru -2.22 -4.05 3.94; Ru 2.39 4.05 3.87; Ni 0.58 4.05 -4.54; Al -3.71 2.01 -4.52; Al -3.71 -2.02 -4.52; Ru 1.62 0.00 5.98; Ru -0.68 1.34 6.04; Ru -0.68 -1.34 6.04; Ni -2.28 -4.05 -4.54; Ru -4.51 -2.71 3.88; Ni -5.16 -4.06 -0.68; Al -0.85 0.00 -6.55; Ru 4.65 2.70 3.88; Ru -3.01 0.00 6.00; Ru 1.60 2.71 6.02; Ru 1.60 -2.71 6.03; Al 4.87 4.04 -2.52; Ni -5.14 0.00 -4.52; Al 2.00 0.00 -6.56; Ru -5.27 -4.04 1.77; Ni 0.57 2.03 -6.55; Ni 0.57 -2.04 -6.55; Al 4.88 2.02 -4.54; Al 4.88 -2.03 -4.54; Ni 3.46 4.04 -4.56; Ni -2.29 2.02 -6.55; Ni -2.29 -2.03 -6.55; Ru -2.97 2.70 6.03; Ru -2.97 -2.70 6.03; Ru -0.69 -4.05 5.97; Ru 3.89 -1.35 6.01; Ru 3.89 1.35 6.01; Al -3.72 0.00 -6.55; Ni 3.44 2.02 -6.57; Ni 3.44 -2.03 -6.57; Al -0.86 -4.05 -6.56; Al 2.00 4.05 -6.57; Ni -5.14 -4.05 -4.56; Ru -4.51 -5.38 3.88; Ru -5.26 1.36 6.01; Ru -5.26 -1.36 6.01; Ru 4.65 5.40 3.89; Ru 0.13 0.00 8.16; Al 4.86 0.00 -6.57; Ru 3.90 4.05 6.02; Ru -2.22 1.27 8.11; Ru -2.22 -1.27 8.11; Ru 0.03 2.72 8.10; Ru 0.03 -2.73 8.10; Ru 2.34 1.35 8.12; Ru 2.34 -1.36 8.12; Al -3.71 -4.05 -6.56; Ni -5.15 2.03 -6.56; Ni -5.15 -2.03 -6.56; Ni 0.56 0.00 -8.58; Al -0.87 2.02 -8.59; Al -0.87 -2.03 -8.59; Ni -2.30 0.00 -8.57; Ru -5.29 -4.05 6.03; Al 1.98 2.02 -8.59; Al 1.98 -2.02 -8.59; Al 4.88 4.05 -6.57; Ni 3.41 0.00 -8.61; Ru 4.60 0.00 8.13; Ru 2.38 4.05 8.11; Ru -4.58 0.00 8.19; Ru -2.21 -4.05 8.24; Ni 0.54 4.05 -8.58; Al -3.72 2.02 -8.59; Al -3.72 -2.02 -8.59; Ru -4.48 -2.77 8.11; Ru 4.67 2.71 8.12; Ni -2.28 -4.05 -8.58; Ni -5.14 0.00 -8.59; Al 4.86 -2.03 -8.59; Al 4.86 2.02 -8.59; Ni 3.42 4.05 -8.57; Ni -0.96 0.00 10.39; Al 0.74 1.89 10.32; Al 0.74 -1.89 10.32; Al -0.89 0.00 -10.55; Ni 2.24 0.00 10.37; Ru -4.48 -5.34 8.11; Ni -5.16 -4.05 -8.57; Al -2.16 2.25 10.33; Al -2.16 -2.25 10.33; Ru 4.67 5.38 8.12; Al 1.95 0.00 -10.65; Ni 0.54 2.03 -10.65; Ni 0.54 -2.04 -10.65; Ni -3.41 0.00 10.39; Ni -2.31 -2.04 -10.65; Ni -2.31 2.03 -10.65; Al 3.56 2.00 10.32; Al 3.56 -2.01 10.32; Ni -0.48 4.05 10.34; Al -3.72 0.00 -10.64; Ni 3.41 2.00 -10.62; Ni 3.41 -2.00 -10.62; Al -0.88 -4.05 -10.64; Al 1.97 4.05 -10.55; Ni 2.10 4.05 10.55; Al -5.07 1.87 10.33; Al 4.86 0.00 -10.59; Al -5.07 -1.87 10.33; Ni 5.07 0.00 10.53; Ni -3.84 -4.05 10.36; Al -3.73 -4.05 -10.54; Ni 4.88 4.05 10.37; Al 4.85 4.05 -10.58; Ni 6.29 2.04 -10.62; Ni 6.29 6.05 -10.62"}, "run_times": ["relaxations with the learned potential PET-MAD, which propose the guest's sites, 3 runs (128 to 172 atoms): 58 to 433 s each on 16 vCPUs (AMD EPYC, Intel Xeon).", "r²SCAN relaxation, 11 runs (128 to 172 atoms): 86 to 585 s each on 8 vCPUs (AMD EPYC, Intel Xeon).", "r²SCAN single point, with a search for lower electronic states, in the DFT code, 3 runs (128 to 172 atoms): 30 to 83 s each on one H200.", "PBEsol stresses of the perfect crystal, for its lattice, in the DFT code (2 atoms): 5 s on 16 vCPUs (AMD EPYC).", "PBEsol single point, with a search for lower electronic states, in the DFT code, 2 runs (128 to 172 atoms): 17 to 24 s each on one H200.", "PBEsol single point, with a search for lower electronic states, in the DFT code, 2 runs (128 to 172 atoms): 56 to 765 s each on 16 vCPUs (AMD EPYC).", "RPBE stresses of the perfect crystal, for its lattice, in the DFT code (2 atoms): 7 s on 16 vCPUs (AMD EPYC).", "RPBE single point, with a search for lower electronic states, in the DFT code, 2 runs (128 to 172 atoms): 18 to 24 s each on one H200.", "RPBE single point, with a search for lower electronic states, in the DFT code, 2 runs (128 to 172 atoms): 88 to 796 s each on 16 vCPUs (AMD EPYC).", "r²SCAN single point, with a search for lower electronic states, in the DFT code, 8 runs (172 atoms): 1,091 to 3,312 s each on 16 vCPUs (AMD EPYC, Intel Xeon).", "PBEsol single point, with a search for lower electronic states, in the DFT code, 3 runs (172 atoms): 30 to 42 s each on one H100.", "RPBE single point, with a search for lower electronic states, in the DFT code, 3 runs (172 atoms): 27 to 36 s each on one H100.", "r²SCAN relaxation (172 atoms): 15 s on one H200.", "r²SCAN relaxation, 3 runs (172 atoms): 15 to 16 s each on one H100.", "r²SCAN single point, with a search for lower electronic states, in the DFT code, 2 runs (172 atoms): 100 to 105 s each on one H100."]}